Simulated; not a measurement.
{"formula": "Li4Ta3NbO12", "space_group": "R3", "property": "second-order optical susceptibility", "method": {"name": "r²SCAN perturbation theory to third order, for the electrons at low frequency with the ions held", "program": "The DFT code, with our own scripts for the figures over directions", "known_error": "In our tests on 17 crystals with gaps over 1.5 eV in r²SCAN, a main entry was typically 15% from the one measured with infrared light and at worst 3 times it, in NaNO₂, and small entries were far rougher."}, "notes": ["The response has local fields but no excitons, and keeps r²SCAN's own gap, which is about 4.2 eV on its k-mesh, though a mesh can miss the band edges.", "d is half of χ⁽²⁾, in Voigt's notation with x along a and z along c. Symmetry, and Kleinman's at low frequency, gives the entries that aren't listed, and all change sign in the inverted crystal.", "A powder's d is Kurtz and Perry's root mean square over orientations, which ignores phase matching. The largest d is a size, without its sign.", "The values leave out spin–orbit coupling.", "The remaining notes are on the crystal's structure and ground state.", "In a wide-gap oxide of Ti, V, Nb, Ta, Mo or W, the gap in r²SCAN is typically 0 to 15% below the measured edge of absorption, by our tests."], "values": {"powder_d_pm_per_V": 8.62, "largest_d_with_pump_and_harmonic_polarised_alike_pm_per_V": 16.4, "light_polarised_for_that_d": "along c", "d_pm_per_V": {"d33": 16.4, "d31": 3.45, "d11": -0.22, "d22": 0.17}, "refractive_indices_for_light_polarised": {"across c": 2.175, "along c": 2.17}, "miller_ratio_pm_per_V": 0.167}, "structure": {"cell": {"a": 5.136, "c": 27.638}, "sites": [["Li", "3a", 0, 0, 0], ["Li", "3a", 0, 0, 0.2489], ["Li", "3a", 0, 0, 0.4987], ["Li", "3a", 0, 0, 0.7482], ["Ta", "3a", 0, 0, 0.1405], ["Ta", "3a", 0, 0, 0.3905], ["Ta", "3a", 0, 0, 0.8904], ["Nb", "3a", 0, 0, 0.6402], ["O", "9b", 0.0459, 0.7025, 0.3567], ["O", "9b", 0.0469, 0.3439, 0.1067], ["O", "9b", 0.0469, 0.3436, 0.6066], ["O", "9b", 0.0471, 0.703, 0.8567]], "relaxed_in": "r²SCAN", "starting_structure": "an ordered model of a disordered alloy, made by putting other elements into a structure from the Materials Project or the Crystallography Open Database and relaxing it with the learned potential PET-OMat"}, "ground_state": {"method": "r²SCAN", "program": "dft", "energy_above_hull_meV_per_atom": 1, "magnetic_order": "none"}, "notes_on_the_results": {"notes": ["Miller's ratio is the powder's d over the cube of the mean linear susceptibility. The run bounds its own numerical error at 0.01 pm/V in an entry of d."]}, "run_times": {"this_property": ["r²SCAN DFPT Raman tensors and χ⁽²⁾ with their ground state (20 atoms, 3×3×3 k-mesh, 6×6×6 k-mesh for the density and further k-points of its own for the field's response): 2.1 min on 16 vCPUs (Intel Xeon)."]}}